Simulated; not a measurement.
{"series": "Responses to fields and strains: Fluorite oxides with 1 Mg on cation sites and 1 anion vacancy, in a cell of 32 formula units, as a (001) film at +3% strain", "what_changes": "the host", "about": "These values are gathered from the members' own records, and the series may have further members that aren't given here. A pair of members is compared in the methods that have both. The methods disagree on it if two put it in opposite orders, each by more than any stated margin, and it's otherwise too close to tell if one is within that margin. Signs are counted likewise. A percentage is null where the mean size is within the margin. Agreement between methods doesn't show that they're right.", "quantities": [{"quantity": "the polar phase's static permittivity normal to the film", "methods_and_checks": ["DFT, for one domain at 0 K, from structures that the learned potential PET-MAD proposed. Each functional has its own relaxations. Against measurements, the static permittivity of stress-free cells in r²SCAN+rVV10 had errors of −31 to +145% (8 values) in HfO2 and its alloys and −11 to +27% (6 values) in ZrO2 and its alloys."], "members": [{"member": "Hf0.5Zr0.5O2", "r²SCAN+rVV10": 28.0, "PBEsol": 29.1, "LDA": 26.3}, {"member": "HfO2", "r²SCAN+rVV10": 25.4, "PBEsol": 26.9, "LDA": 24.1}, {"member": "ZrO2", "r²SCAN+rVV10": 30.6, "r²SCAN": 34.0, "PBEsol": 31.7, "LDA": 28.7}], "agreement": {"margin": 0.3, "all methods": {"on_each_member's_sign": {"agree": 3, "disagree": 0}, "on_each_pair's_order": {"agree": 3, "disagree": 0}}, "PBEsol against r²SCAN+rVV10": {"on_each_member's_sign": {"agree": 3, "disagree": 0}, "on_each_pair's_order": {"agree": 3, "disagree": 0}, "mean_difference": 1.23, "mean_absolute_difference_as_percent_of_the_mean_size": 4.4, "mean_absolute_difference_in_changes_between_members_as_percent_of_their_mean_size": 7.7}, "LDA against r²SCAN+rVV10": {"on_each_member's_sign": {"agree": 3, "disagree": 0}, "on_each_pair's_order": {"agree": 3, "disagree": 0}, "mean_difference": -1.63, "mean_absolute_difference_as_percent_of_the_mean_size": 5.8, "mean_absolute_difference_in_changes_between_members_as_percent_of_their_mean_size": 11.5}}}, {"quantity": "the polar phase's e33, in C/m²", "methods_and_checks": ["DFT, for one domain at 0 K, from structures that the learned potential PET-MAD proposed. Each functional has its own relaxations. Signs are for an axis along the polarisation, as counted from the fluorite structure. This quantity wasn't checked against measurements in HfO2 or ZrO2."], "members": [{"member": "Hf0.5Zr0.5O2", "r²SCAN+rVV10": -2.36, "PBEsol": -2.32, "LDA": -2.29}, {"member": "HfO2", "r²SCAN+rVV10": -2.37, "PBEsol": -2.35, "LDA": -2.23}, {"member": "ZrO2", "r²SCAN+rVV10": -2.33, "r²SCAN": -2.48, "PBEsol": -2.3, "LDA": -2.41}], "agreement": {"margin": 0.015, "all methods": {"on_each_member's_sign": {"agree": 3, "disagree": 0}, "on_each_pair's_order": {"agree": 0, "disagree": 3}}, "PBEsol against r²SCAN+rVV10": {"on_each_member's_sign": {"agree": 3, "disagree": 0}, "on_each_pair's_order": {"agree": 2, "disagree": 0, "too_close_to_tell": 1}, "mean_difference": 0.03, "mean_absolute_difference_as_percent_of_the_mean_size": 1.3, "mean_absolute_difference_in_changes_between_members_as_percent_of_their_mean_size": 50.0}, "LDA against r²SCAN+rVV10": {"on_each_member's_sign": {"agree": 3, "disagree": 0}, "on_each_pair's_order": {"agree": 0, "disagree": 2, "too_close_to_tell": 1}, "mean_difference": 0.0433, "mean_absolute_difference_as_percent_of_the_mean_size": 4.1, "mean_absolute_difference_in_changes_between_members_as_percent_of_their_mean_size": 550.0}}}, {"quantity": "the polar phase's d33 with its plane clamped, in pm/V", "methods_and_checks": ["DFT, for one domain at 0 K, from structures that the learned potential PET-MAD proposed. Each functional has its own relaxations. Signs are for an axis along the polarisation, as counted from the fluorite structure. This quantity wasn't checked against measurements in HfO2 or ZrO2."], "members": [{"member": "Hf0.5Zr0.5O2", "r²SCAN+rVV10": -7.22, "PBEsol": -7.47, "LDA": -6.94}, {"member": "HfO2", "r²SCAN+rVV10": -7.38, "PBEsol": -7.87, "LDA": -6.66}, {"member": "ZrO2", "note": "Its own record lists a doubt. The polar phase's softest strain has a modulus of 39 GPa in r²SCAN+rVV10, 10 GPa in r²SCAN, 34 GPa in PBEsol and 53 GPa in LDA, so the constants d that involve it are uncertain.", "r²SCAN+rVV10": -7.49, "r²SCAN": -17.9, "PBEsol": -7.87, "LDA": -7.62}], "agreement": {"margin": 0.05, "all methods": {"on_each_member's_sign": {"agree": 3, "disagree": 0}, "on_each_pair's_order": {"agree": 1, "disagree": 1, "too_close_to_tell": 1}}, "PBEsol against r²SCAN+rVV10": {"on_each_member's_sign": {"agree": 3, "disagree": 0}, "on_each_pair's_order": {"agree": 2, "disagree": 0, "too_close_to_tell": 1}, "mean_difference": -0.373, "mean_absolute_difference_as_percent_of_the_mean_size": 5.1, "mean_absolute_difference_in_changes_between_members_as_percent_of_their_mean_size": 88.9}, "LDA against r²SCAN+rVV10": {"on_each_member's_sign": {"agree": 3, "disagree": 0}, "on_each_pair's_order": {"agree": 2, "disagree": 1}, "mean_difference": 0.29, "mean_absolute_difference_as_percent_of_the_mean_size": 5.1, "mean_absolute_difference_in_changes_between_members_as_percent_of_their_mean_size": 314.8}}}, {"quantity": "the monoclinic phase's static permittivity normal to the film, with its long axis (when stress-free) in the film's plane and its twofold axis in the film's plane", "methods_and_checks": ["DFT, for one domain at 0 K, from structures that the learned potential PET-MAD proposed. Each functional has its own relaxations. Against measurements, the static permittivity of stress-free cells in r²SCAN+rVV10 had errors of −31 to +145% (8 values) in HfO2 and its alloys and −11 to +27% (6 values) in ZrO2 and its alloys."], "members": [{"member": "Hf0.5Zr0.5O2", "r²SCAN+rVV10": 20.4, "r²SCAN": 20.8, "PBEsol": 21.5, "LDA": 20.4}, {"member": "HfO2", "r²SCAN+rVV10": 19.1, "r²SCAN": 19.5, "PBEsol": 20.2, "LDA": 19.3}, {"member": "ZrO2", "r²SCAN+rVV10": 21.3, "r²SCAN": 21.8, "PBEsol": 22.3, "LDA": 21.1}], "agreement": {"margin": 0.2, "all methods": {"on_each_member's_sign": {"agree": 3, "disagree": 0}, "on_each_pair's_order": {"agree": 3, "disagree": 0}}, "r²SCAN against r²SCAN+rVV10": {"on_each_member's_sign": {"agree": 3, "disagree": 0}, "on_each_pair's_order": {"agree": 3, "disagree": 0}, "mean_difference": 0.433, "mean_absolute_difference_as_percent_of_the_mean_size": 2.1, "mean_absolute_difference_in_changes_between_members_as_percent_of_their_mean_size": 4.5}, "PBEsol against r²SCAN+rVV10": {"on_each_member's_sign": {"agree": 3, "disagree": 0}, "on_each_pair's_order": {"agree": 3, "disagree": 0}, "mean_difference": 1.07, "mean_absolute_difference_as_percent_of_the_mean_size": 5.3, "mean_absolute_difference_in_changes_between_members_as_percent_of_their_mean_size": 4.5}, "LDA against r²SCAN+rVV10": {"on_each_member's_sign": {"agree": 3, "disagree": 0}, "on_each_pair's_order": {"agree": 3, "disagree": 0}, "mean_difference": 0.0, "mean_absolute_difference_as_percent_of_the_mean_size": 0.7, "mean_absolute_difference_in_changes_between_members_as_percent_of_their_mean_size": 18.2}}}]}